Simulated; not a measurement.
{"formula": "Ca12Co7FeO24", "space_group": "P2", "property": "orbital make-up of the electronic states", "method": {"name": "r²SCAN+U (U = 2.3 eV on Co and 2.5 eV on Fe), with Löwdin's projections of the states", "program": "our DFT code", "known_error": "In our tests on eleven compounds of Cr to Ni, VASP's U, which acts on other orbitals than our DFT code's, gave the d states 1 to 9 points more of the valence edge, in one made the lowest empty state another band's, and moved the d states' centre up by up to 0.4 eV and the anion's p down by up to 0.6 in the five where those were compared, while another choice of orbitals often changes a share by 10 to 60% of itself."}, "notes": ["Our DFT code projects the states on free atoms' orbitals, made orthogonal by Löwdin's method, and our own script averages over energy, so counts and shares are approximate.", "A shell's centre is the mean energy of the middle 80% of its filled states, over all its element's atoms, and its marks are the means around their 10% and 90% points. Its count includes its share of the bonds, so a formally empty shell has one too.", "What a shell has below the lowest energy that is counted, as in the 2s bands of N, O and F, is left out, so its count can be short.", "Energies are from the valence-band top, and states are counted down to −12 eV. A shell may have gaps between its marks, so its centre is a mean and needn't be a level. Weight in a distant band can pull a mark far out, and the centre too.", "The U lowers the filled states of the shell that it acts on and raises the empty ones, so these figures depend on its size.", "The shares of the highest filled and the lowest empty state are means over any states that are degenerate with them. Those within 0.3 eV can differ, since a flatter band nearby can outweigh that state.", "The rest of the states lies in shells that aren't named, such as most elements' outer s, or in no orbital, as between the atoms. Most metals' empty p shells aren't projected on, so their neighbours' counts and shares take in part of that weight.", "The empty d shell of Ca is projected on for the shares, and not for the counts.", "The d shell of Ca is wide enough to take in part of the neighbours' states, so its weight in the filled states can be too high.", "The remaining notes are on the crystal's structure and ground state.", "In our tests on oxides, the gap in r²SCAN with a U missed measured ones by 0.5 eV on average, and was about as often too wide as too narrow.", "r²SCAN+U can choose the wrong magnetic order, or give one to a crystal that really has none."], "caution": "The crystal's structure or ground state is in some doubt; see the notes after the results.", "structure": {"cell": {"a": 6.254, "b": 9.066, "c": 8.692, "beta": 93.52}, "sites": [["Ca", "1a", 0, 0, 0], ["Ca", "1b", 0, 0.5006, 0.5], ["Ca", "1c", 0.5, 0.7674, 0], ["Ca", "1d", 0.5, 0.2652, 0.5], ["Ca", "2e", 0.1295, 0.8167, 0.6866], ["Ca", "2e", 0.1312, 0.3162, 0.1881], ["Ca", "2e", 0.3685, 0.9505, 0.3123], ["Ca", "2e", 0.369, 0.4502, 0.8137], ["Co", "1a", 0, 0.6277, 0], ["Co", "1b", 0, 0.1279, 0.5], ["Co", "1c", 0.5, 0.1392, 0], ["Co", "2e", 0.25, 0.1338, 0.7501], ["Co", "2e", 0.249, 0.6341, 0.25], ["Fe", "1d", 0.5, 0.635, 0.5], ["O", "2e", 0.0406, 0.5685, 0.7725], ["O", "2e", 0.0404, 0.0694, 0.2718], ["O", "2e", 0.1591, 0.2975, 0.6248], ["O", "2e", 0.1588, 0.797, 0.1245], ["O", "2e", 0.2168, 0.2327, 0.9417], ["O", "2e", 0.2123, 0.7335, 0.4411], ["O", "2e", 0.2845, 0.5352, 0.0585], ["O", "2e", 0.2833, 0.0353, 0.5584], ["O", "2e", 0.343, 0.4697, 0.3752], ["O", "2e", 0.3411, 0.9702, 0.8753], ["O", "2e", 0.4597, 0.1981, 0.228], ["O", "2e", 0.4599, 0.6997, 0.7245]], "relaxed_in": "r²SCAN+U (U = 2.3 eV on Co and 2.5 eV on Fe)", "starting_structure": "a calculated one from the Materials Project"}, "values": {"filled_shells": {"Co 3d": {"electrons_per_atom": 7.0, "centre_eV": -3.21, "lower_mark_eV": -6.4, "upper_mark_eV": -0.5}, "Fe 3d": {"electrons_per_atom": 5.7, "centre_eV": -5.6, "lower_mark_eV": -6.6, "upper_mark_eV": -1.7}, "O 2p": {"electrons_per_atom": 5.2, "centre_eV": -2.58, "lower_mark_eV": -4.8, "upper_mark_eV": -0.7}}, "shares_within_0.3_eV_of_the_valence_band_top_percent": {"O 2p": 54, "Co 3d": 40, "Ca 3d": 2, "Fe 3d": 2, "the rest": 2}, "shares_within_0.3_eV_of_the_conduction_band_bottom_percent": {"Co 3d": 85, "O 2p": 13, "Ca 3d": 1, "the rest": 2}, "shares_of_the_highest_filled_state_percent": {"O 2p": 59, "Co 3d": 34, "Fe 3d": 4, "Ca 3d": 2, "the rest": 2}, "shares_of_the_lowest_empty_state_percent": {"Co 3d": 81, "O 2p": 16, "Ca 3d": 2, "the rest": 2}, "other_spins_edge_below_the_valence_band_top_eV": 0.05, "other_spins_edge_above_the_conduction_band_bottom_eV": 0.01, "top_and_bottom_have_opposite_spins": false}, "ground_state": {"method": "r²SCAN+U", "program": "our DFT code", "energy_above_hull_meV_per_atom": 21, "magnetic_order": "ferrimagnetic", "kind_of_order_is_decided_in_this_method": false}, "notes_on_the_results": {"notes": ["The remaining notes are on the crystal's structure and ground state.", "The magnetic order is undecided, since the lowest states are too close to rank with confidence.", "The gap depends on the order: in r²SCAN+U and on the same k-points, another state, with opposed spins and no net moment, has a gap that is 0.07 eV wider.", "The electrons with a U may settle in several states, and this is the lowest that a search found in this cell."]}, "run_times": {"this_property": ["Our DFT code, r²SCAN+U single point with density of states, 2 runs (44 atoms, 36 k-points, 378-point k-mesh for the density of states, spin-polarised): 8.4 to 10 min each on 16 vCPUs (AMD EPYC).", "Of these, the runs added for the analysis of the shells (methods run: r²SCAN+U) used 2.2 vCPU-hours.", "Of these, the runs added for the analysis of the band edges (methods run: r²SCAN+U) used 2.7 vCPU-hours.", "A calculation may also rest on runs that weren't added for it."]}}